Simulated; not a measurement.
{"formula": "CuInS2", "space_group": "I-42d", "property": "the gap in a hybrid that is tuned to an exact condition in this crystal", "method": {"name": "an optimally tuned hybrid, starting from the crystal as relaxed in r²SCAN", "program": "Our DFT code; Quantum ESPRESSO 7.5 and the patched development version 8.0dev_s227 for the tuning; Wannier90 4.0.3", "run_in": "an optimally tuned hybrid with spin–orbit coupling", "in_general": "It is a PBE-based variant of Wing et al.'s hybrid (arXiv:2012.03278). Exact exchange has a share 1/ε∞ at long range. At short range it is tuned until removing an electron from a valence Wannier function costs its level's depth. Elements beyond Ni bring spin–orbit coupling. On 16 simple solids' measured cells, ours missed measured gaps by 0.13 eV on average, 0.4 at worst, allowing for omitted zero-point motion. Quantum ESPRESSO gives the energies, Wannier90 the function, pydefect the images' term and our DFT code the bands. Our own scripts find the share and the function's level and spread, and take spin–orbit coupling and off-mesh edges from a simpler hybrid.", "caveats": ["With r²SCAN's permittivity in place of a hybrid's, this version's gaps lay 0.1 eV under the published method's on average in 16 solids, and 0.3 eV under at most."]}, "notes": ["The crystal as relaxed in r²SCAN was calculated, with no atom moved, in a hybrid based on PBE whose share of exact exchange changes smoothly with the distance between electrons, from one value to another, and is half-way at 1.3 Å. That distance, set by a range parameter of 0.2 per bohr, is held fixed. Quantum ESPRESSO and Wannier90 tuned the share, and our DFT code gave the bands.", "The share at short range was tuned on a Wannier function of the topmost isolated valence bands (5 per formula unit), the one whose mean level was highest in a first trial. Its centre is at Cu, and its spread is 3.92 Å²."], "values": {"band_gap_by_the_optimally_tuned_hybrid_in_eV": 1.26, "excess_of_the_least_direct_gap_over_the_band_gap_by_the_optimally_tuned_hybrid_in_eV": 0, "tuned_share_of_exact_exchange_at_short_range_in_%": 24.9, "spread_of_the_Wannier_function_that_it's_tuned_on_in_Å²": 3.92}, "structure": {"cell": {"a": 5.521, "c": 11.132}, "sites": [["Cu", "4a", 0, 0, 0], ["In", "4b", 0, 0, 0.5], ["S", "8d", 0.2217, 0.25, 0.125]], "relaxed_in": "r²SCAN", "starting_structure": "a measured one from the Crystallography Open Database"}, "notes_on_the_results": {"notes": ["At long range the share is 10.9%, the inverse of the electronic permittivity, which by perturbation theory in r²SCAN is 9.22, the mean of the principal values 9.03, 9.31 and 9.31.", "In exact theory, taking an electron out of the highest filled level costs just that level's depth. A solid's bands are too spread out to show whether a hybrid obeys this, so it is asked of the function. In a cell of 40 atoms, with 0.24 eV added for the hole's periodic images, taking the electron out cost 0.03 eV more than the depth at a share of 24%, and 0.12 eV less than the depth at a share of 28%. A straight line through those gives the tuned share, 24.9%. An error of a tenth in the images' term would move that by 0.6 points.", "Band gap in the tuned hybrid, with spin–orbit coupling: 1.26 eV, direct, at Γ. Without the coupling the band gap is 1.28 eV."]}, "run_times": {"this_calculation": ["Our DFT code, r²SCAN DFPT permittivity and Born charges with their ground state (8 atoms, 245 k-points, 7,488-point k-mesh for the field's response in a reduced basis): 29 min on 32 vCPUs (AMD EPYC).", "pydefect, image-charge correction: 2 s on 4 vCPUs (AMD EPYC).", "Our DFT code, PBE-based global hybrid single point (8 atoms, 5×5×5 k-mesh): 98 s on 16 vCPUs (Intel Xeon).", "Our DFT code, PBE-based global hybrid single point with band energies (8 atoms, 5×5×5 k-mesh, bands at 2 k-points): 75 s on 16 vCPUs (Intel Xeon).", "Our DFT code, range-separated hybrid single point (8 atoms, 5×5×5 k-mesh): 64 s on 16 vCPUs (AMD EPYC).", "Our DFT code, r²SCAN+SOC single point with band energies (8 atoms, 75 k-points, with a search for the band edges over many further k-points): 49 s on 16 vCPUs (Intel Xeon).", "Our DFT code, PBE-based global hybrid+SOC single point (8 atoms, 5×5×5 k-mesh): 6.8 min on 16 vCPUs (AMD EPYC)."]}}